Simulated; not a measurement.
{"material": "Ag(001) on Hf-ended SrHfO₃(101) (orthorhombic perovskite structure)", "family": "metal films on oxides and halides", "design": {"metal": "Ag(001)", "substrate": "SrHfO3(101):Hf"}, "interface": "Ag(001) on Hf-ended SrHfO₃(101) (orthorhombic perovskite structure)", "metal_structure": "fcc", "model": "A clean film on a clean face, at 0 K. It is strained to a common cell with at least six of its atoms to a layer, and never to a smaller one or a multiple of that, even where the two lattices match, so it usually meets the face at many different sites. The work of adhesion is the work to part them, or twice the metal's surface energy if that is less. The contact angle follows from it by the Young–Dupré equation.", "method": "r²SCAN+rVV10 with PAW at 450 eV, in the DFT code. The learned potential PET-MAD searched for the face's reconstruction and the film's placing, and DFT relaxed the lowest that it found, with the ceramic's lower half held and the film's outer layers rigid. There is no dipole correction. Each material's crystal and surface energy, and an insulator's band edges, were calculated once beforehand, and aren't among this design's timed runs.", "check_against_measurements": {"summary": "The work of adhesion was compared with published wetting, mostly read at second hand (Harding 1970, Ogino 1973, Li 1992, Gladkikh 2015, and others). Nearly all is of liquid drops, whose works were divided by 0.78, the median ratio of the liquids' measured tensions to the calculated surface energies. On 46 pairs, changes were 0.73 J/m² off, against 0.84 for predicting none, but changes of substrate alone were no better than predicting none, and Fe, Co and Ni on silica came out about 1 J/m² too low. So the least change is supported only for a change of metal. A single contact angle, fitted to all pairs, does better, at 0.60. Pairs that reacted in the laboratory were left out, though some are allowed here, such as Ti on MgO. The angle was not scored, and the height and the barrier are unchecked. Three pairs that were found later, on Y₂O₃ and BaTiO₃, were missed by 0.4 to 0.6 J/m², and leave those figures nearly as they are. Only 16 of the listed crystals were compared, so the rest are unchecked, as are films of Sb, Bi and compounds.", "properties": {"work of adhesion": {"bar": "missed, with an error in a change of 0.73 J/m² where at most 0.45 was allowed, and 73% of signs right where 80% were needed", "least_change_taken_as_resolved": "0.8 J/m²"}}, "failed": {"a work of adhesion's change between two substrates": "an error in a change of 0.68 J/m², against a bar of 0.45 and 0.60 for predicting no change"}}, "warnings": ["This face's ending names its highest atoms, or an ionic crystal's highest cation, which needn't make up its whole outer plane."], "work_of_adhesion_J_per_m2": 1.17, "work_to_part_J_per_m2": 1.17, "work_to_part_before_sides_relax_J_per_m2": 1.24, "work_to_part_by_PET_MAD_J_per_m2": 0.7, "given_back_as_sides_relax_J_per_m2": {"film": 0.01, "ceramic": 0.07}, "contact_angle_degrees": 96, "metal_surface_energy_J_per_m2": 1.29, "ceramic_surface_energy_mean_of_both_faces_J_per_m2": 1.5, "first_layer_above_highest_ceramic_atom_angstrom": 2.29, "first_layer_to_nearest_ceramic_atom": {"Ag–O": {"least_angstrom": 2.31, "mean_angstrom": 2.6, "film_atoms": 8, "film_atoms_near_the_least": 4, "near_means_within_angstrom": 0.35}, "Ag–Hf": {"least_angstrom": 3.27, "mean_angstrom": 3.28, "film_atoms": 8, "film_atoms_near_the_least": 8, "near_means_within_angstrom": 0.35}, "Ag–Sr": {"least_angstrom": 4.8, "mean_angstrom": 4.87, "film_atoms": 8, "film_atoms_near_the_least": 8, "near_means_within_angstrom": 0.35}}, "in_the_top_angstrom_of_a_cell_of_the_bare_face": "8 O and 4 Hf", "area_angstrom2": 66.4, "film_principal_strains": [0.0007, -0.0014], "angle_as_laid_between_film_shortest_in_plane_bond_and_face_shortest_repeat_degrees": 44.9, "k_mesh": [3, 3, 1], "electron_barrier_with_HSE06_edges_eV": 2.29, "ceramic_HSE06_gap_on_its_mesh_eV": 5.88, "barrier_range_over_the_middle_atoms_eV": 0.13, "barrier_definition": "The bulk's HSE06 conduction edge, lined up on the electrostatic potential at the slab's middle atoms, less the slab's r²SCAN+rVV10 Fermi level. The range is the span of those atoms' line-ups. That span is between single sites of a thin, relaxed slab, and isn't the mean's error. In 173 test designs the innermost atoms alone moved the mean by at most about 0.25 eV.", "bulk_HSE06_and_r2SCAN_edges_seconds_on_16_CPUs": 79, "crystals": ["SrHfO₃ is indexed in Pnma, with a = 5.781 Å, b = 8.139 Å, c = 5.754 Å, as DFT relaxed it. It started from the Materials Project's entry mp-3378, which PET-MAD relaxed first."], "registry": "Every atom of the first layer ends atop one O of the ceramic, within 0.08 Å sideways.", "structure_relaxed_by_PET_MAD": {"cell_angstrom": [[0.0, -8.139, 0.0], [8.156, 0.0, 0.0], [0.0, 0.0, 29.952]], "elements": ["O", "O", "O", "O", "Hf", "Hf", "Hf", "Hf", "O", "O", "O", "O", "Sr", "Sr", "O", "O", "O", "O", "Sr", "Sr", "O", "O", "O", "O", "Hf", "Hf", "Hf", "Hf", "O", "O", "O", "O", "Sr", "Sr", "O", "O", "O", "O", "Sr", "Sr", "O", "O", "O", "O", "Hf", "Hf", "Hf", "Hf", "O", "O", "O", "O", "Sr", "Sr", "O", "O", "O", "O", "Sr", "Sr", "Ag", "Ag", "Ag", "Ag", "Ag", "Ag", "Ag", "Ag", "Ag", "Ag", "Ag", "Ag", "Ag", "Ag", "Ag", "Ag", "Ag", "Ag", "Ag", "Ag", "Ag", "Ag", "Ag", "Ag", "Ag", "Ag", "Ag", "Ag", "Ag", "Ag", "Ag", "Ag"], "positions_angstrom": [[2.064, -2.036, 15.928], [4.117, -4.14, 15.844], [4.117, -8.072, 15.84], [6.274, -6.106, 15.863], [2.077, -0.018, 15.659], [6.158, -8.146, 15.653], [6.158, -4.065, 15.652], [2.077, -4.054, 15.659], [6.12, -2.036, 15.342], [0.039, -0.053, 15.377], [0.039, -4.02, 15.373], [2.018, -6.106, 15.377], [4.075, -6.106, 13.838], [-0.031, -6.105, 13.802], [2.315, -3.776, 13.691], [2.311, -0.294, 13.69], [5.907, -7.856, 13.684], [5.902, -4.352, 13.684], [0.125, -2.034, 13.714], [4.212, -2.034, 13.652], [6.395, -2.034, 12.009], [0.048, -4.381, 11.882], [0.048, -7.828, 11.881], [2.438, -6.104, 11.881], [6.173, -0.012, 11.614], [2.079, -0.001, 11.618], [2.08, -4.069, 11.618], [6.173, -4.058, 11.615], [1.742, -2.035, 11.417], [4.125, -0.303, 11.408], [4.125, -3.766, 11.405], [5.935, -6.104, 11.305], [8.139, -6.105, 9.743], [4.013, -6.105, 9.701], [6.409, -3.755, 9.592], [6.409, -0.316, 9.592], [1.866, -7.838, 9.585], [1.866, -4.372, 9.586], [4.247, -2.035, 9.549], [0.141, -2.035, 9.475], [2.399, -2.035, 7.832], [4.136, -4.447, 7.738], [4.136, -7.763, 7.739], [6.572, -6.105, 7.79], [2.1, -8.119, 7.498], [2.1, -4.092, 7.498], [6.171, -0.013, 7.513], [6.171, -4.058, 7.513], [5.749, -2.035, 7.35], [0.062, -0.373, 7.348], [0.062, -3.698, 7.348], [1.788, -6.105, 7.154], [4.154, -6.105, 5.717], [7.92, -6.105, 5.688], [2.281, -3.724, 5.5], [2.281, -0.348, 5.5], [6.045, -7.808, 5.519], [6.045, -4.402, 5.519], [0.37, -2.035, 5.574], [4.061, -2.036, 5.59], [8.198, -8.145, 18.29], [6.204, -6.098, 18.258], [12.285, -8.123, 18.254], [10.199, -6.099, 18.285], [8.199, -4.052, 18.29], [6.182, -10.169, 18.291], [12.283, -4.074, 18.254], [10.224, -10.167, 18.284], [8.208, -10.169, 20.341], [6.146, -8.123, 20.312], [12.277, -10.168, 20.303], [10.259, -8.139, 20.313], [8.196, -6.098, 20.335], [6.146, -4.075, 20.312], [12.286, -6.099, 20.298], [10.259, -4.058, 20.312], [8.205, -8.134, 22.414], [6.166, -6.099, 22.414], [12.283, -8.134, 22.414], [10.244, -6.099, 22.414], [8.205, -4.064, 22.414], [6.166, -10.169, 22.414], [12.283, -4.064, 22.414], [10.244, -10.169, 22.414], [8.205, -10.169, 24.452], [6.166, -8.134, 24.452], [12.283, -10.169, 24.452], [10.244, -8.134, 24.452], [8.205, -6.099, 24.452], [6.166, -4.064, 24.452], [12.283, -6.099, 24.452], [10.244, -4.064, 24.452]]}, "structure_relaxed_by_DFT": {"cell_angstrom": [[0.0, -8.139, 0.0], [8.156, 0.0, 0.0], [0.0, 0.0, 29.952]], "elements": ["O", "O", "O", "O", "Hf", "Hf", "Hf", "Hf", "O", "O", "O", "O", "Sr", "Sr", "O", "O", "O", "O", "Sr", "Sr", "O", "O", "O", "O", "Hf", "Hf", "Hf", "Hf", "O", "O", "O", "O", "Sr", "Sr", "O", "O", "O", "O", "Sr", "Sr", "O", "O", "O", "O", "Hf", "Hf", "Hf", "Hf", "O", "O", "O", "O", "Sr", "Sr", "O", "O", "O", "O", "Sr", "Sr", "Ag", "Ag", "Ag", "Ag", "Ag", "Ag", "Ag", "Ag", "Ag", "Ag", "Ag", "Ag", "Ag", "Ag", "Ag", "Ag", "Ag", "Ag", "Ag", "Ag", "Ag", "Ag", "Ag", "Ag", "Ag", "Ag", "Ag", "Ag", "Ag", "Ag", "Ag", "Ag"], "positions_angstrom": [[2.081, -2.034, 15.922], [4.122, -4.148, 15.827], [4.122, -8.058, 15.831], [6.29, -6.104, 15.859], [2.081, -0.014, 15.643], [6.164, -8.148, 15.639], [6.164, -4.06, 15.639], [2.08, -4.054, 15.644], [6.12, -2.034, 15.328], [0.044, -0.056, 15.374], [0.044, -4.012, 15.374], [2.019, -6.104, 15.369], [4.082, -6.104, 13.829], [-0.036, -6.104, 13.798], [2.313, -3.769, 13.684], [2.315, -0.3, 13.684], [5.912, -7.85, 13.68], [5.914, -4.359, 13.68], [0.136, -2.034, 13.703], [4.217, -2.035, 13.632], [6.4, -2.035, 12.004], [0.052, -4.378, 11.875], [0.052, -7.831, 11.876], [2.436, -6.105, 11.879], [6.178, -0.011, 11.613], [2.084, -0.0, 11.614], [2.084, -4.069, 11.614], [6.178, -4.059, 11.613], [1.754, -2.035, 11.406], [4.13, -0.299, 11.404], [4.13, -3.771, 11.405], [5.938, -6.105, 11.308], [8.139, -6.105, 9.743], [4.013, -6.105, 9.701], [6.409, -3.755, 9.592], [6.409, -0.316, 9.592], [1.866, -7.838, 9.585], [1.866, -4.372, 9.586], [4.247, -2.035, 9.549], [0.141, -2.035, 9.475], [2.399, -2.035, 7.832], [4.136, -4.447, 7.738], [4.136, -7.763, 7.739], [6.572, -6.105, 7.79], [2.1, -8.119, 7.498], [2.1, -4.092, 7.498], [6.171, -0.013, 7.513], [6.171, -4.058, 7.513], [5.749, -2.035, 7.35], [0.062, -0.373, 7.348], [0.062, -3.698, 7.348], [1.788, -6.105, 7.154], [4.154, -6.105, 5.717], [7.92, -6.105, 5.688], [2.281, -3.724, 5.5], [2.281, -0.348, 5.5], [6.045, -7.808, 5.519], [6.045, -4.402, 5.519], [0.37, -2.035, 5.574], [4.061, -2.036, 5.59], [8.202, -8.144, 18.222], [6.206, -6.101, 18.199], [12.286, -8.128, 18.196], [10.203, -6.101, 18.219], [8.201, -4.058, 18.222], [6.188, -10.171, 18.228], [12.286, -4.074, 18.196], [10.22, -10.171, 18.231], [8.206, -10.17, 20.268], [6.152, -8.128, 20.21], [12.277, -10.17, 20.237], [10.255, -8.137, 20.211], [8.201, -6.101, 20.264], [6.151, -4.074, 20.21], [12.288, -6.102, 20.232], [10.255, -4.065, 20.212], [8.203, -8.135, 22.273], [6.164, -6.1, 22.273], [12.281, -8.135, 22.273], [10.242, -6.1, 22.273], [8.203, -4.065, 22.273], [6.164, -10.17, 22.273], [12.281, -4.065, 22.273], [10.242, -10.17, 22.273], [8.203, -10.17, 24.31], [6.164, -8.135, 24.31], [12.281, -10.17, 24.31], [10.242, -8.135, 24.31], [8.203, -6.1, 24.31], [6.164, -4.065, 24.31], [12.281, -6.1, 24.31], [10.242, -4.065, 24.31]]}, "run_times": ["search of a film's placings with PET-MAD (92 atoms): 74 s on 16 vCPUs (AMD EPYC).", "r²SCAN+rVV10 relaxation of a slab, 5 runs (32 to 92 atoms): 83 to 213 s each on 16 vCPUs (AMD EPYC, Intel Xeon).", "r²SCAN+rVV10 levels of a slab (92 atoms): 55 s on 16 vCPUs (AMD EPYC)."]}